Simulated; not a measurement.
{"formula": "NbSn2", "space_group": "Fddd", "property": "core-level shift in X-ray photoemission", "of": {"line": "Sn 3d", "reference": "white tin, in space group 141"}, "method": {"name": "r²SCAN without spin–orbit coupling, with a core electron lifted to the Fermi level on one atom in a supercell of 36 atoms, and the valence electrons relaxed (ΔSCF). Our own script subtracts the reference crystal's result", "program": "VASP 6.6.1", "known_error": "In our tests on 43 lines of metals it missed the measured shifts by 0.3 eV on average, and Pd's and Pt's in intermetallics were about 0.6 too high."}, "notes": ["The sites of Sn are numbered as the structure lists them, and a value without a site is the mean over its atoms.", "A positive shift is a higher binding energy than the reference's. The initial-state part is from the level's depth in the ground state, and the screening part is positive where the hole is screened less well than in the reference. Satellites, vibrations and surfaces are left out.", "The level's depth is from the crystal's own cell, and the screening part from two runs of the supercell with the same settings, with the hole and without. There the hole's atom is a species of its own, and the others may have softer PAW files.", "The reference was calculated at its measured structure."], "caution": "The crystal's structure or ground state is in some doubt; see the notes after the results.", "values": {"binding_energy_from_the_fermi_level_eV": 484.7, "binding_energy_shift_eV": -0.2, "initial_state_part_eV": -0.29, "screening_part_eV": 0.09, "binding_energy_from_the_fermi_level_by_site_eV": {"Sn1": 484.74, "Sn2": 484.67}, "binding_energy_shift_by_site_eV": {"Sn1": -0.16, "Sn2": -0.23}, "initial_state_part_by_site_eV": {"Sn1": -0.27, "Sn2": -0.3}, "screening_part_by_site_eV": {"Sn1": 0.11, "Sn2": 0.07}, "counted_from": "the Fermi level", "reference_counted_from": "the Fermi level"}, "structure": {"origin_choice": 2, "cell": {"a": 5.701, "b": 9.873, "c": 19.209}, "sites": [["Nb", "16g", 0.125, 0.125, 0.2523], ["Sn", "16f", 0.125, 0.2934, 0.125], ["Sn", "16g", 0.125, 0.125, 0.5421]], "relaxed_in": "r²SCAN", "starting_structure": "a measured one from the Crystallography Open Database"}, "ground_state": {"method": "r²SCAN", "program": "our DFT code", "energy_above_hull_meV_per_atom": 0, "magnetic_order": "none"}, "notes_on_the_results": {"notes": ["The remaining notes are on the crystal's structure and ground state.", "Only estimates put some other structures of this formula higher, so one may still be lower. They rest on stored DFT results in our DFT code's r²SCAN+rVV10, shifted by a fit to the scale of our DFT code's r²SCAN. Only the shift depends on structures that a learned potential relaxed."]}, "run_times": {"this_property": ["VASP, r²SCAN ground state with its core levels, 2 runs: 51 s (2 atoms, 4,320 k-points) and 6.0 min (12 atoms, 324 k-points) on 16 vCPUs (AMD EPYC).", "VASP, r²SCAN ΔSCF core-level binding energy from a ground state and a core-hole run, 3 runs: from 2.8 min (32 atoms, 3×3×3 k-mesh) to 7.9 min (36 atoms, 32 k-points) on 16 vCPUs (AMD EPYC), summing to 18 min.", "Together these used 6.5 vCPU-hours.", "Its runs, timed or not, include those on its reference."]}}